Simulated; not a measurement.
{"formula": "InAlN2", "space_group": "Pmc2_1", "property": "point defect", "of": {"defect": "N on Al's site"}, "method": {"name": "r²SCAN supercell at one k-point, searched from several starting structures in PBEsol, corrected for its size, and set against HSE06's band edges", "program": "VASP 6.6.1, with our DFT code for the band edges and the permittivity, and pydefect 0.10.1 for the correction", "known_error": "This sort of defect wasn't checked systematically, but donors' levels deeper than 0.1 eV were 0.4 eV from measured ones on average, and anion vacancies' 0.6 eV; formation energies were 0.5 eV off for Schottky and Frenkel pairs, nearly all in halides, and a like calculation of neutral oxygen vacancies was 0.8 eV off."}, "notes": ["Charges from +2 to −2 were calculated, in a supercell of 64 atoms whose images lie 10.3 Å apart. There, at one mean-value k-point, away from Γ, VASP relaxed 17 defect structures with PBEsol, and then, with r²SCAN, the best at each charge that the defect held. A relaxation stops, often at its first step in the second functional, once it is predicted to gain under 4 meV more in the first or 8 meV in the second, and that gain is counted. One that runs out of steps may have up to 50 meV left. The size correction (after Kumagai and Oba) uses a static permittivity of 9.6 to 11.0 by axis.", "The remaining notes are on the crystal's structure and ground state.", "The gap in r²SCAN is typically 20 to 30% too narrow, by our tests."], "caution": "Some of these results are doubtful; see the notes after them.", "structure": {"cell": {"a": 3.294, "b": 5.771, "c": 5.372}, "sites": [["In", "2a", 0, 0.176, 0], ["Al", "2b", 0.5, 0.3394, 0.4984], ["N", "2a", 0, 0.1893, 0.5937], ["N", "2b", 0.5, 0.3659, 0.1484]], "relaxed_in": "r²SCAN", "starting_structure": "an ordered model of a disordered alloy, made by putting other elements into a structure from the Materials Project or the Crystallography Open Database and relaxing it with the learned potential PET-OMat"}, "values": {"host_band_gap_eV": 2.5, "stable_charges": null, "transition_levels": [{"charges": "+2/+1", "above_valence_band_eV": null, "below_conduction_band_eV": null}, {"charges": "+1/0", "above_valence_band_eV": 1.48, "below_conduction_band_eV": 1.02}, {"charges": "0/-2", "above_valence_band_eV": 2.44, "below_conduction_band_eV": 0.07}], "formation_energy_with_fermi_level_at_valence_band_top_eV": {"+2": null, "+1": 4.88, "0": 6.36, "-1": 9.02, "-2": 11.23}, "formation_energy_with_fermi_level_in_mid_gap_eV": 6.13, "growth_for_these_energies": {"chemical_potentials_from_elements_at_0_K_eV": {"N": -0.2, "Al": -3.06}, "in_equilibrium_with": ["the phases into which the crystal would decompose, in its place", "elemental In", "solid AlN from the Materials Project"]}, "unpaired_electrons": {"+2": 0, "+1": 1, "0": 0, "-2": 0}, "capture_of_a_carrier": {"charge_before": 0, "captures": "hole", "zero_phonon_line_eV": 1.48, "relaxation_energy_eV": 0.39, "mean_phonon_energy_meV": 81, "huang_rhys_factor": 4.8, "classical_barrier_to_nonradiative_capture_eV": 0.77, "emission_peak_if_radiative_eV": 1.09, "emission_width_at_300_K_eV": 0.44}}, "ground_state": {"method": "r²SCAN", "program": "our DFT code", "energy_above_hull_meV_per_atom": 39, "magnetic_order": "none"}, "notes_on_the_results": {"notes": ["Aligned by the mean electrostatic potential, HSE06's valence-band top lies 0.58 eV below r²SCAN's, and its conduction-band bottom 0.13 eV above r²SCAN's, whose gap is 1.80 eV with the supercell's settings. Unless it is said below, a deep level stays put while those edges move, so its depth changes by that edge's shift.", "The level (0/−2) takes more than one electron at once (negative U), and there the charge −1 lies 0.23 eV higher.", "At a charge of +2, it has 4 N at 1.47 to 1.64 Å, where Al had 4 N at 1.88 to 1.93 Å. At a charge of +1, with one unpaired electron and 84% of the atoms' spin on three N, it has 2 N at 1.36 Å, where Al had 4 N at 1.88 to 1.93 Å (of which 2 N are now 2.41 to 2.46 Å away), and lies 0.4 Å off the site. At a charge of 0, it has 2 N at 1.38 Å, where Al had 4 N at 1.88 to 1.93 Å (of which 2 N are now 2.56 Å away), and lies 0.4 Å off the site. At a charge of −2, it has 1 N at 1.16 Å, where Al had 4 N at 1.88 to 1.93 Å (of which 3 N are now 2.39 to 2.70 Å away), and lies 0.6 Å off the site, and one N atom has moved 0.8 Å off its site.", "By these energies the crystal can't form from N₂ at 1000 K and 1 bar (−1.03 eV for N), so, of the growths that its competing phases allow, the one that needs the least of that gas is taken, whether or not it is the best. These energies put the crystal 39 meV per atom above its competing phases of other formulas, so it is taken as level with them, which narrows the chemical potentials' range or fixes them.", "At a charge of 0 the defect can capture a hole from the valence-band top, which frees 1.48 eV. The atoms then move, by 1.3 amu^½ Å in mass-weighted distance, and give 0.39 eV to phonons, so the emission peaks at 1.09 eV. Of that relaxation, 0.16 eV is the correction for the cell's size, mostly for the ions' polarisation beyond it. The motion and its forces are only those within the cell. By the forces that set off that motion, the phonons' mean energy is 81 meV, and so the Huang–Rhys factor is 4.8. That makes the band 0.42 eV wide at half its height in the cold, and 0.44 eV at 300 K. The two states' parabolas cross 0.77 eV up, which is the classical barrier to capture without light. Any error in HSE06's gap passes into these energies. Stiff modes rule the phonons' mean energy, so the Huang–Rhys factor is a lower bound. In our tests in GaN, this method's emission peaks were 0.15 to 0.9 eV too low.", "That near the conduction-band bottom, and at so high a charge, (0/−2) may not lie in the gap at all, given the error of the correction for the cell's size.", "A separate search, for the crystal's doping limits, found this defect lower, with a formation energy at the valence-band top of 3.17 eV at a charge of +3 and 3.60 eV at +2. So which charges are stable isn't settled, nor is any level or energy that this undercuts.", "These numbers aren't settled, and are only for information. The charges that came out stable are +2, +1, 0 and −2. With the Fermi level at the valence-band top, the formation energy came out at 4.67 eV at a charge of +2. Counted from the valence-band top, the runs put the level (+2/+1) at 0.21 eV.", "The level (0/−2) lies inside r²SCAN's own conduction band, and would leave the gap if it moved with that edge to HSE06's. Only the nearest neighbours are listed, so longer bonds may be left out. HSE06 often makes so wide a gap too narrow, by a few tenths of an eV or, in the widest, by over 2 eV, so levels may lie further from one edge or both than is given, and one just inside the true gap may be missed. The edges' error also passes into the formation energies of charged states, and of those with a shallow or localised carrier.", "The remaining notes are on the crystal's structure and ground state.", "Another structure of this formula, one from the Materials Project in space group Pna2_1, lies 26 meV per atom below the crystal."]}, "run_times": {"this_property": ["Our DFT code, r²SCAN single point (8 atoms, 90 k-points): 6 s on 4 vCPUs (AMD EPYC).", "Our DFT code, HSE06 single point with band energies (8 atoms, 108 k-points, bands at 2 k-points): 31 s on 16 vCPUs (AMD EPYC).", "Our DFT code, r²SCAN single point with band energies (8 atoms, 250 k-points, bands at 4 k-points): 8 s on 4 vCPUs (AMD EPYC).", "Our DFT code, r²SCAN DFPT Γ-point phonons, permittivity and Born charges with their ground state (8 atoms, 144 k-points, further k-points of its own for the field's response): 22 s on 16 vCPUs (AMD EPYC).", "pydefect, finite-size charge corrections, 18 runs: 2 to 3 s each on 4 vCPUs (AMD EPYC), summing to 41 s.", "Its runs, timed or not, include those on the perfect crystal, and any on an element, but not those behind its hull of competing phases."]}}